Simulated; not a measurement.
{"formula": "ScTaPt2Sn2", "space_group": "Pmn2_1", "property": "elastic stiffness", "method": {"name": "r²SCAN, from the stresses under strains of about 1% with the atoms relaxed, at 0 K", "program": "dft", "known_error": "In our tests of r²SCAN on semiconductors and insulators without moments, the bulk modulus was typically 6% from the measured one (167 crystals), and the shear modulus 4%, mostly too high (57)."}, "notes": ["The constants are the independent ones, in Voigt's notation, with x along a and y in the plane of a and b.", "The first three moduli are a polycrystal's, as Hill's means of Reuss's and Voigt's bounds, and they give the sound speeds and the Debye temperature. The hydrostatic bulk modulus is a single crystal's, in the limit of zero pressure. The minimum conductivity is Cahill's estimate of what vibrations alone would carry in the same solid fully disordered, at high temperature, and isn't the crystal's.", "An elastically stable crystal can still have unstable vibrations.", "The values leave out spin–orbit coupling.", "The remaining notes are on the crystal's structure and ground state.", "In an intermetallic compound, boride, carbide or silicide of a transition metal, the gap in r²SCAN can be too wide as well as too narrow."], "caution": "The crystal's structure or ground state is in some doubt; see the notes after the results.", "values": {"bulk_modulus_GPa": 147, "shear_modulus_GPa": 68.2, "young_modulus_GPa": 177, "poisson_ratio": 0.3, "elastically_stable": true, "elastic_constants_GPa": {"C11": 246, "C12": 88.7, "C13": 110, "C22": 239, "C23": 109, "C33": 223, "C44": 78.1, "C55": 77.8, "C66": 55.9}, "density_g_per_cm3": 11.4, "hydrostatic_bulk_modulus_GPa": 147, "bulk_modulus_bounds_GPa": [147, 147], "shear_modulus_bounds_GPa": [67.3, 69.1], "universal_anisotropy_index": 0.13, "bulk_over_shear_modulus": 2.16, "young_moduli_along_x_y_z_GPa": [185, 180, 151], "linear_compressibilities_along_x_y_z_per_TPa": [2.22, 2.34, 2.24], "longitudinal_sound_speed_km_per_s": 4.58, "transverse_sound_speed_km_per_s": 2.45, "mean_sound_speed_km_per_s": 2.74, "debye_temperature_K": 296, "minimum_lattice_thermal_conductivity_W_per_m_K": 0.7}, "structure": {"cell": {"a": 4.445, "b": 8.907, "c": 6.295}, "sites": [["Sc", "2a", 0, 0.1225, 0], ["Ta", "2a", 0, 0.6249, 0.0096], ["Pt", "2a", 0, 0.386, 0.2687], ["Pt", "2a", 0, 0.8635, 0.243], ["Sn", "2a", 0, 0.1218, 0.4953], ["Sn", "2a", 0, 0.6303, 0.5165]], "relaxed_in": "r²SCAN", "starting_structure": "a calculated one from the Open Quantum Materials Database"}, "ground_state": {"method": "r²SCAN", "program": "dft", "energy_above_hull_meV_per_atom": 14, "magnetic_order": "none"}, "notes_on_the_results": {"notes": ["The remaining notes are on the crystal's structure and ground state.", "The crystal lies 14 meV per atom above another structure of this formula, one from our own calculations in space group I-42d."]}, "run_times": {"this_property": ["r²SCAN relaxation in a fixed cell for the elastic constants, 7 runs (12 atoms, 210 k-points): from 25 s (3 steps) to 46 s (5 steps) on 16 vCPUs (AMD EPYC), summing to 4.3 min."]}}